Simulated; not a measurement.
{"formula": "Mg2MnWO6", "space_group": "R3", "property": "band gap and magnetic moments under pressure", "method": {"name": "r²SCAN+U (U = 1.7 eV on Mn and 3 eV on W), from cells of slightly less and more volume with the shape and atoms relaxed, at 0 K", "program": "dft", "known_error": "In our tests of r²SCAN on nine mostly stiff crystals without moments, the gap's dE/d ln V was on average 1.0 eV from the measured one and its dE/dP 7 meV per GPa, though a soft crystal's error per GPa can be many times that, and those tests say nothing of a magnet's slopes."}, "notes": ["The slopes leave out spin–orbit coupling, which can change them.", "The remaining notes are on the crystal's structure and ground state.", "In our tests on oxides of divalent Mn or Ni, the gap in r²SCAN with a U was mostly too narrow, by up to 1.8 eV.", "With spin–orbit coupling a gap in r²SCAN+U is usually too narrow, so it needn't be nearer the real one than the gap without.", "r²SCAN+U can choose the wrong magnetic order, or give one to a crystal that really has none."], "values": {"gap_slope_with_pressure_meV_per_GPa": -30.1, "gap_slope_with_log_volume_eV": 4.43, "least_direct_gap_slope_with_log_volume_eV": 4.51, "log_moment_slope_with_log_volume": 0.12, "hydrostatic_bulk_modulus_GPa": 147}, "structure": {"cell": {"a": 5.182, "c": 14.025}, "sites": [["Mg", "3a", 0, 0, 0], ["Mg", "3a", 0, 0, 0.4999], ["Mn", "3a", 0, 0, 0.2167], ["W", "3a", 0, 0, 0.7035], ["O", "9b", 0.0035, 0.6424, 0.4338], ["O", "9b", 0.0077, 0.291, 0.6093]], "relaxed_in": "r²SCAN+U (U = 1.7 eV on Mn and 3 eV on W)", "starting_structure": "a calculated one from the Materials Project"}, "ground_state": {"method": "r²SCAN+U", "program": "dft", "energy_above_hull_meV_per_atom": 17, "band_gap_eV": 2.43, "band_gap_with_spin_orbit_eV": 2.32, "magnetic_order": "antiferromagnetic"}, "notes_on_the_results": {"notes": ["With 2% less and more volume (steps of 0.02 in ln V), and the shape and atoms relaxed, in the same magnetic order, the pressure changes by +3.09 and −2.79 GPa, which is a bulk modulus of 147 GPa. Each 1% of volume changes a by 0.30% and c by 0.40%.", "The r²SCAN+U gap changes by −88 meV when squeezed and by +89 meV when stretched, so dE/d ln V is 4.43 eV and dE/dP is −30.1 meV per GPa.", "The least direct gap changes by −89 meV when squeezed and by +92 meV when stretched, so its dE/d ln V is 4.51 eV and its dE/dP is −30.7 meV per GPa.", "The integral of the spin density's size, which is 0.49 μB per atom, changes by −0.24% when squeezed and by +0.23% when stretched, so d ln m/d ln V is 0.12."]}, "run_times": {"this_property": ["r²SCAN+U relaxation in a fixed cell, 5 runs (20 atoms, 196 k-points, spin-polarised): from 21 s (3 steps) to 38 s (6 steps) on 16 vCPUs (AMD EPYC), summing to 2.4 min.", "r²SCAN+U single point with band energies, 3 runs (20 atoms, 196 k-points, spin-polarised): from 16 s (bands at 36 k-points) to 22 s (bands at 30 k-points) on 16 vCPUs (AMD EPYC), summing to 57 s.", "Together these used 53 vCPU-minutes."]}}